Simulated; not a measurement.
{"formula": "PdAu6", "space_group": "P4/mmm", "property": "Bader charges", "method": {"name": "r²SCAN, with Bader's analysis of the density", "program": "our DFT code", "known_error": "In our tests on over 100 crystals, our DFT code's and VASP's mean charges of an element differed by 0.01 e in the median, and by about 0.3 e at most, in perchlorates, where our DFT code's match a calculation with all the electrons."}, "notes": ["A Bader charge is not an oxidation state: in a salt it's usually smaller, and in an alloy it also counts how the atoms share the space.", "Our own script averages the atoms' charges, and gives any maximum of the density on a bond between two like atoms of a non-metal or metalloid to those atoms.", "Electrons between the atoms, as in an electride, count as an atom's unless the density has a maximum there.", "The values leave out spin–orbit coupling."], "caution": "The crystal's structure or ground state is in some doubt; see the notes after the results.", "values": {"mean_charges_e": {"Pd": 0.1, "Au": -0.02}, "mean_basin_volumes_Å3": {"Pd": 15.2, "Au": 19.0}}, "structure": {"cell": {"a": 3.994, "c": 8.097}, "sites": [["Pd", "1a", 0, 0, 0], ["Au", "1b", 0, 0, 0.5], ["Au", "1c", 0.5, 0.5, 0], ["Au", "4i", 0, 0.5, 0.2582]], "relaxed_in": "r²SCAN", "starting_structure": "a calculated one from the Alexandria database"}, "ground_state": {"method": "r²SCAN", "program": "our DFT code", "energy_above_hull_meV_per_atom": 51, "magnetic_order": "none"}, "notes_on_the_results": {"notes": ["The remaining notes are on the crystal's structure and ground state.", "Another structure of this formula, one from Alexandria in space group R-3m, lies 26 meV per atom below the crystal."]}, "run_times": {"this_property": ["Our DFT code, r²SCAN single point with Bader charges (7 atoms, 648 k-points): 26 s on 4 vCPUs (Intel Xeon)."]}}